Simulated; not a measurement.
{"formula": "KAuH2", "space_group": "Pnma", "property": "effective masses", "method": {"name": "r²SCAN without spin–orbit coupling or phonons, as the bare bands' conductivity masses, averaged over each edge's carriers at 300 K", "program": "The DFT code and BoltzTraP2 26.3.1", "known_error": "We have no test on bands as narrow as its holes', whose masses depend strongly on the functional, and whose real carriers often hop as small polarons, while in our tests the electrons' masses of 12 semiconductors were 8% off HSE06's."}, "notes": ["A carrier's mass is the harmonic mean over directions.", "The distance to the next band is the least at one k-point, among the states within 0.1 eV of the edge.", "Spin–orbit coupling on its heavy atoms can change the masses markedly.", "Coordinates of k are in the reciprocal axes of the conventional cell.", "The remaining notes are on the crystal's structure and ground state.", "The gap in r²SCAN is typically 20 to 30% too narrow, by our tests.", "With spin–orbit coupling a gap in r²SCAN is usually too narrow, so it needn't be nearer the real one than the gap without."], "structure": {"cell": {"a": 12.367, "b": 4.555, "c": 5.536}, "sites": [["K", "4c", 0.1383, 0.25, 0.021], ["Au", "4c", 0.4101, 0.25, 0.986], ["H", "4c", 0.3536, 0.25, 0.2547], ["H", "4c", 0.4545, 0.25, 0.7082]], "relaxed_in": "r²SCAN", "starting_structure": "a calculated one from the Open Quantum Materials Database"}, "values": {"electron_mass_mₑ": 0.54, "electron_masses_by_direction_mₑ": {"along b": 0.29, "along a": 0.62, "along c": 2.3}, "electron_density_of_states_mass_mₑ": 1.3, "effective_density_of_conduction_states_at_300_K_per_cm3": 3.6e+19, "conduction_bottom_at": "near k = (0, 0.42, 0)", "distance_to_the_next_conduction_band_eV": 0.18, "hole_mass_mₑ": 5.3, "hole_masses_by_direction_mₑ": {"along a": 3.5, "along b": 4.8, "along c": 12}, "hole_density_of_states_mass_mₑ": 7.5, "effective_density_of_valence_states_at_300_K_per_cm3": 5.1e+20, "valence_top_at": "near k = (0, 0.12, 0)", "distance_to_the_next_valence_band_eV": 0.0}, "ground_state": {"method": "r²SCAN", "program": "dft", "energy_above_hull_meV_per_atom": 22, "magnetic_order": "none"}, "notes_on_the_results": {"notes": ["The valence band comes within 0.02 eV of its top at Γ too.", "The remaining notes are on the crystal's structure and ground state.", "The crystal lies 22 meV per atom above another structure of this formula, one from our own calculations in space group I4/mcm."]}, "run_times": {"this_property": ["r²SCAN single point with band energies, 6 runs (16 atoms, 32 k-points): from 7 s (bands at 42 k-points) to 17 s (bands at 320 k-points) on 16 vCPUs (Intel Xeon), summing to 72 s.", "r²SCAN single point with band energies (16 atoms, 32 k-points, bands at 2 k-points): 12 s on 4 vCPUs (Intel Xeon).", "BoltzTraP2, band interpolation and Boltzmann transport (16 atoms, 6 bands, 736 irreducible k-points): 17 s on 4 vCPUs (AMD EPYC).", "Together these used 21 vCPU-minutes."]}}